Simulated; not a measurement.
{"material": "amorphous Ga₀.₅Hf₀.₅O₁.₅N₀.₁₇ on GaN", "family": "amorphous insulators on GaN and silicon carbide", "design": {"channel": "GaN", "host": "Hf", "guest": "Ga", "share": 0.5, "nitrogen": 0.1}, "what": "one cell of amorphous Ga₀.₅Hf₀.₅O₁.₅N₀.₁₇", "formula": "Ga21Hf21N7O63", "method": "Quenched from the melt with the learned potential PET-MAD, which also gave the vibrations, and relaxed with its cell in r²SCAN (our DFT code). The gap with vibrations is from one snapshot, so its difference from the gap at rest is noisy. A gap is at Γ. It passes over one filled level for every 20 anions, and up to as many empty ones that are spread over fewer than ten atoms. The optical permittivity is from r²SCAN in VASP.", "check_against_measurements": {"summary": "Barriers for holes were compared with 18 photoemission values from three groups, mostly of simple oxides on GaN. A change of insulator within one group's values was 0.63 eV off, against 1.03 eV for predicting no change, but among the metal oxides alone it was hardly better than predicting no change. Barriers for electrons failed the same check (1.6 eV off, no better than no change), and oxynitrides, the interface's own dipole and the other properties are unchecked.", "properties": {"barrier for holes": {"bar": "missed, with an error in a change of 0.63 eV, where 0.5 was allowed and predicting no change gives 1.03", "least_change_taken_as_resolved": "0.65 eV"}}, "failed": {"barrier for electrons": "an error in a change of 1.63 eV, against a bar of 0.50 and 1.60 for predicting no change"}}, "known_limit": "Against 12 measured cases on GaN and SiC, ten of this method's conduction edges were within about 0.8 eV, as often high as low. MgO's was about 3 eV too low, and that of an oxide of Al and Ti 1.5 eV too high. So a change in the barrier for electrons between insulators was no better than predicting none.", "caveats": ["By our own rule, a cell is partly crystallised if its cations' strongest Bragg peak is over half a perfect crystal's. Glassy ones have 0.15 to 0.4 of it, and some lie between.", "The hybrid's gaps of these glasses can miss those of real films by about 2 eV either way. Silica's is 9.9 eV against a measured 8.9 (Afanas'ev and Stesmans, 2000), and MgO's barriers on GaN are 2.3 eV for holes and 0.1 for electrons, against a measured 1.2 and 2.8 (Supardan and colleagues, 2019)."], "quench_ps": 14.7, "partly_crystallised": false, "density_g_cm3": 7.228, "optical_permittivity_zz": 4.051, "gap_ev": {"r2scan": 3.326, "hse06": 4.289, "dielectric_dependent_pbe0": 4.996, "dielectric_dependent_pbe0_with_vibrations": 4.759}, "cations": {"Ga": {"anions_around": 4.333, "median_bond_angstrom": 1.905}, "Hf": {"anions_around": 6.095, "median_bond_angstrom": 2.099}}, "largest_force_left_ev_angstrom": 0.051, "structure_from_learned_potential": {"lattice_angstrom": [[11.34, 0.0, 0.0], [0.0, 11.34, 0.0], [0.0, 0.0, 11.34]], "sites_fractional": [["O", 0.5722, 0.3275, 0.2556], ["O", 0.1144, 0.8399, 0.5018], ["O", 0.9761, 0.633, 0.2784], ["O", 0.3539, 0.4392, 0.1669], ["Ga", 0.3228, 0.5149, 0.4325], ["Ga", 0.8853, 0.0608, 0.9912], ["Ga", 0.7312, 0.1188, 0.172], ["Hf", 0.7393, 0.5835, 0.7852], ["O", 0.2404, 0.951, 0.9432], ["O", 0.7849, 0.2143, 0.3014], ["N", 0.028, 0.5888, 0.5559], ["Hf", 0.7849, 0.9329, 0.7413], ["O", 0.3524, 0.1917, 0.2492], ["O", 0.6521, 0.9265, 0.8566], ["O", 0.5834, 0.1101, 0.2369], ["Hf", 0.6008, 0.0996, 0.901], ["Ga", 0.5615, 0.6805, 0.3011], ["O", 0.8026, 0.7589, 0.7809], ["N", 0.7545, 0.175, 0.0143], ["Ga", 0.4884, 0.4613, 0.2599], ["O", 0.1788, 0.1023, 0.435], ["Ga", 0.1944, 0.3983, 0.1997], ["O", 0.8277, 0.4236, 0.1533], ["Ga", 0.5897, 0.5328, 0.5556], ["O", 0.0226, 0.3121, 0.5356], ["O", 0.0592, 0.8079, 0.0463], ["Ga", 0.8004, 0.3382, 0.0028], ["O", 0.8616, 0.4395, 0.3797], ["O", 0.6216, 0.6709, 0.8884], ["O", 0.9058, 0.5705, 0.8352], ["O", 0.6779, 0.9464, 0.5917], ["O", 0.7576, 0.5657, 0.6043], ["O", 0.8399, 0.9982, 0.1447], ["Ga", 0.9566, 0.2241, 0.6577], ["O", 0.3961, 0.8867, 0.6163], ["O", 0.9105, 0.9281, 0.6059], ["N", 0.52, 0.6677, 0.6262], ["O", 0.308, 0.3546, 0.4351], ["O", 0.3626, 0.348, 0.8163], ["Hf", 0.3327, 0.1822, 0.4199], ["Hf", 0.9267, 0.7561, 0.9197], ["Hf", 0.8145, 0.0032, 0.4682], ["O", 0.1393, 0.4967, 0.0775], ["Hf", 0.5103, 0.9457, 0.273], ["O", 0.9139, 0.8729, 0.3539], ["N", 0.4944, 0.5457, 0.4011], ["O", 0.7008, 0.9462, 0.3393], ["O", 0.1726, 0.9647, 0.7269], ["Hf", 0.4658, 0.6538, 0.796], ["O", 0.5175, 0.597, 0.1625], ["Hf", 0.0294, 0.4797, 0.9312], ["Ga", 0.317, 0.2617, 0.9574], ["Hf", 0.0927, 0.6581, 0.1444], ["O", 0.9515, 0.3326, 0.9523], ["O", 0.8463, 0.352, 0.6859], ["O", 0.4233, 0.5349, 0.9337], ["O", 0.1429, 0.7949, 0.2735], ["Hf", 0.112, 0.6694, 0.4197], ["Ga", 0.4815, 0.2147, 0.1603], ["O", 0.564, 0.2487, 0.7719], ["Hf", 0.7007, 0.2463, 0.6493], ["Hf", 0.8989, 0.4697, 0.551], ["O", 0.5659, 0.9949, 0.0403], ["Ga", 0.1089, 0.1635, 0.1357], ["O", 0.2967, 0.7219, 0.7602], ["O", 0.9627, 0.0821, 0.3938], ["O", 0.835, 0.1559, 0.5669], ["Hf", 0.2233, 0.8847, 0.1029], ["O", 0.1427, 0.4974, 0.7988], ["N", 0.0624, 0.2824, 0.2559], ["O", 0.9044, 0.9393, 0.8838], ["Hf", 0.7896, 0.8394, 0.2242], ["Ga", 0.4101, 0.7422, 0.5303], ["O", 0.3706, 0.9246, 0.1802], ["O", 0.7315, 0.6686, 0.2945], ["Ga", 0.8999, 0.3252, 0.2629], ["O", 0.9596, 0.6146, 0.034], ["O", 0.653, 0.374, 0.5179], ["O", 0.5751, 0.4891, 0.7413], ["Ga", 0.3847, 0.2031, 0.7425], ["Ga", 0.0593, 0.214, 0.413], ["Hf", 0.5279, 0.393, 0.8848], ["Ga", 0.6498, 0.2675, 0.388], ["Ga", 0.1236, 0.0686, 0.8541], ["Ga", 0.3737, 0.583, 0.0802], ["O", 0.7027, 0.4339, 0.9186], ["O", 0.0425, 0.0997, 0.0013], ["O", 0.7343, 0.1111, 0.7715], ["Hf", 0.1539, 0.6282, 0.6902], ["Ga", 0.0583, 0.8802, 0.6521], ["O", 0.4393, 0.0288, 0.4187], ["O", 0.1932, 0.5394, 0.3109], ["Hf", 0.0789, 0.9469, 0.3588], ["N", 0.4823, 0.241, 0.9993], ["N", 0.2674, 0.6447, 0.5222], ["O", 0.448, 0.8079, 0.8997], ["O", 0.6253, 0.1519, 0.5038], ["Ga", 0.8365, 0.5533, 0.2595], ["O", 0.4601, 0.0436, 0.7734], ["O", 0.605, 0.8157, 0.1818], ["O", 0.2682, 0.7027, 0.0914], ["O", 0.0022, 0.1304, 0.7684], ["Hf", 0.3324, 0.9011, 0.7942], ["O", 0.4829, 0.7977, 0.3854], ["O", 0.1392, 0.0171, 0.202], ["Hf", 0.5102, 0.0177, 0.5811], ["Hf", 0.6071, 0.8252, 0.9936], ["O", 0.7875, 0.7875, 0.0426], ["O", 0.258, 0.1593, 0.8436], ["O", 0.0514, 0.756, 0.7624], ["O", 0.2079, 0.2755, 0.0721], ["O", 0.3997, 0.1693, 0.5894]]}, "structure_after_r2scan": {"lattice_angstrom": [[11.44, -0.006, 0.082], [-0.006, 11.499, -0.128], [0.082, -0.128, 11.036]], "sites_fractional": [["O", 0.5729, 0.3372, 0.2461], ["O", 0.114, 0.8448, 0.5012], ["O", 0.9741, 0.6362, 0.2692], ["O", 0.3481, 0.4407, 0.1629], ["Ga", 0.3199, 0.5122, 0.4384], ["Ga", 0.8869, 0.0698, 0.9873], ["Ga", 0.7219, 0.1066, 0.1658], ["Hf", 0.7396, 0.5741, 0.7866], ["O", 0.2416, 0.9563, 0.9488], ["O", 0.7833, 0.2117, 0.2974], ["N", 0.0313, 0.5993, 0.5522], ["Hf", 0.7719, 0.9187, 0.7334], ["O", 0.3496, 0.1951, 0.2553], ["O", 0.6472, 0.9252, 0.863], ["O", 0.5794, 0.1256, 0.2558], ["Hf", 0.6056, 0.0993, 0.9046], ["Ga", 0.5645, 0.6814, 0.3025], ["O", 0.8052, 0.748, 0.7825], ["N", 0.7559, 0.1789, 0.0109], ["Ga", 0.4843, 0.4649, 0.2554], ["O", 0.1762, 0.1084, 0.4479], ["Ga", 0.1842, 0.4028, 0.1967], ["O", 0.8351, 0.4239, 0.1595], ["Ga", 0.5858, 0.5229, 0.5536], ["O", 0.0207, 0.3176, 0.5516], ["O", 0.0565, 0.8152, 0.044], ["Ga", 0.8037, 0.3398, 0.0066], ["O", 0.8671, 0.442, 0.3952], ["O", 0.6208, 0.6696, 0.8927], ["O", 0.9118, 0.5307, 0.7758], ["O", 0.6746, 0.9302, 0.5819], ["O", 0.7503, 0.5523, 0.6004], ["O", 0.8429, 0.9989, 0.1386], ["Ga", 0.9476, 0.2256, 0.6704], ["O", 0.4007, 0.8837, 0.6185], ["O", 0.9067, 0.9343, 0.6061], ["N", 0.5168, 0.6588, 0.6284], ["O", 0.3051, 0.3551, 0.4517], ["O", 0.3704, 0.3452, 0.8207], ["Hf", 0.3299, 0.1846, 0.4294], ["Hf", 0.9322, 0.7791, 0.915], ["Hf", 0.8106, 0.0135, 0.4645], ["O", 0.1245, 0.4948, 0.0707], ["Hf", 0.5164, 0.9497, 0.2677], ["O", 0.9129, 0.8787, 0.3513], ["N", 0.4907, 0.5467, 0.4024], ["O", 0.7012, 0.9553, 0.3267], ["O", 0.1768, 0.9635, 0.7289], ["Hf", 0.4635, 0.654, 0.8029], ["O", 0.5101, 0.6007, 0.1614], ["Hf", 0.0281, 0.4771, 0.9078], ["Ga", 0.3201, 0.2624, 0.9634], ["Hf", 0.0831, 0.66, 0.1275], ["O", 0.9498, 0.3336, 0.9388], ["O", 0.8289, 0.341, 0.6929], ["O", 0.4225, 0.5335, 0.9337], ["O", 0.1392, 0.7969, 0.267], ["Hf", 0.1149, 0.673, 0.4135], ["Ga", 0.4795, 0.2203, 0.1661], ["O", 0.5735, 0.2483, 0.7826], ["Hf", 0.6948, 0.2413, 0.6429], ["Hf", 0.9108, 0.4747, 0.5773], ["O", 0.5941, 0.9998, 0.0683], ["Ga", 0.1096, 0.1643, 0.1433], ["O", 0.2978, 0.7261, 0.7669], ["O", 0.9647, 0.0856, 0.3926], ["O", 0.8392, 0.1586, 0.5657], ["Hf", 0.2268, 0.8832, 0.1081], ["O", 0.1544, 0.5029, 0.7862], ["N", 0.0596, 0.284, 0.2629], ["O", 0.8968, 0.9479, 0.8747], ["Hf", 0.7927, 0.8401, 0.2218], ["Ga", 0.4147, 0.7395, 0.5299], ["O", 0.3804, 0.9147, 0.1714], ["O", 0.7326, 0.669, 0.2968], ["Ga", 0.8966, 0.3242, 0.2736], ["O", 0.962, 0.6204, 0.9936], ["O", 0.6285, 0.356, 0.5141], ["O", 0.5771, 0.4855, 0.7452], ["Ga", 0.3919, 0.1999, 0.7479], ["Ga", 0.0581, 0.2178, 0.4232], ["Hf", 0.5325, 0.3936, 0.8908], ["Ga", 0.6398, 0.2523, 0.3759], ["Ga", 0.129, 0.0724, 0.8557], ["Ga", 0.3668, 0.5839, 0.0821], ["O", 0.7049, 0.4399, 0.9292], ["O", 0.0433, 0.1018, 0.0045], ["O", 0.723, 0.0962, 0.7585], ["Hf", 0.1564, 0.6389, 0.6867], ["Ga", 0.0544, 0.8919, 0.6532], ["O", 0.4347, 0.0278, 0.4168], ["O", 0.1921, 0.5348, 0.3132], ["Hf", 0.0767, 0.9506, 0.361], ["N", 0.482, 0.2341, 0.0012], ["N", 0.268, 0.6503, 0.521], ["O", 0.4495, 0.8117, 0.9064], ["O", 0.6403, 0.1311, 0.4958], ["Ga", 0.8371, 0.5513, 0.2759], ["O", 0.4616, 0.0438, 0.7771], ["O", 0.6071, 0.809, 0.1845], ["O", 0.2589, 0.6993, 0.0842], ["O", 0.0099, 0.1266, 0.7653], ["Hf", 0.3346, 0.9011, 0.7976], ["O", 0.4907, 0.8024, 0.388], ["O", 0.1481, 0.0199, 0.2061], ["Hf", 0.5125, 0.012, 0.5771], ["Hf", 0.6094, 0.8192, 0.9974], ["O", 0.7896, 0.7894, 0.04], ["O", 0.2601, 0.1628, 0.8446], ["O", 0.0494, 0.7657, 0.762], ["O", 0.2059, 0.2755, 0.0763], ["O", 0.4189, 0.1714, 0.5899]]}, "run_times": ["r²SCAN and HSE06 on the channel's crystal in our DFT code (4 atoms): 11 s on 16 vCPUs (Intel Xeon).", "melt, quench and vibrations of the glass with PET-MAD, 6 runs (112 atoms): 1,540 to 2,683 s each on 4 vCPUs (AMD EPYC, Intel Xeon).", "r²SCAN relaxation of the glass in our DFT code, 6 runs (112 atoms): 340 to 745 s each on 16 vCPUs (AMD EPYC, Intel Xeon).", "levels of the glass in our DFT code, once with HSE06 and twice with dielectric-dependent PBE0, 6 runs (112 atoms): 468 to 1,020 s each on 16 vCPUs (AMD EPYC).", "melt and quench of the insulator on the channel with PET-MAD, 10 runs (294 atoms): 734 to 3,215 s each on 16 vCPUs (AMD EPYC, Intel Xeon).", "r²SCAN relaxation of the stack in our DFT code, 10 runs (384 atoms): 381 to 881 s each on 16 vCPUs (AMD EPYC, Intel Xeon)."]}